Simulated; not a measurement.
{"molecule": "TiH2Cl2", "what": "The cross section and rate for the ionisation of dichlorodihydridotitanium by electrons, with its polarisability, in the gas", "formula": "H2Cl2Ti", "about": "Each species is calculated as one molecule in vacuum, in its lowest form found. Molecules are chosen to fill series, and some have never been made.", "series": ["The ions of MH2Cl2, in the gas", "The ions of TiCl2X2, in the gas", "The ions of TiHₙCl2, in the gas", "The ions of TiH₄₋ₙClₙ, in the gas", "The ions of TiH2Clₙ, in the gas"], "method": {"structure": "The lowest form found of the neutral, a singlet, from starts that the learned potential OrbMol-v2 proposed. It was relaxed in ωB97X-D3(BJ), in PySCF.", "cross_section": "The binary-encounter-Bethe (BEB) model of Kim and Rudd (Phys. Rev. A 50, 3954), a formula with no fitted constant, on the binding and kinetic energies of Hartree–Fock orbitals from PySCF 2.15.1. Those are in def2-TZVP. The level with the largest share (68%) of the orbital that ωB97X-D3(BJ)'s ion lacks is moved to ωB97M-V's vertical ionisation energy, as is any that lies above that, and the others keep Hartree–Fock's energies, which are often too deep. The rates depend strongly on those levels, so they're rougher than the peak. It's the total over all the ions that a collision gives, but leaves out excitation followed by autoionisation. Orbitals of like energies are listed together. Atoms beyond Ne have that basis uncontracted, and SBKJC core potentials, after Huo and Kim (Chem. Phys. Lett. 319, 576). Ionisation from those cores is left out.", "on_G₀W₀'s_levels": "The same sum, on ωB97X-D3(BJ)'s orbitals in that basis, with their binding energies from PySCF's G₀W₀ (density-fitted, by analytic continuation), and with no level moved. Each estimates a band of the photoelectron spectrum, without spin–orbit coupling, though beyond about 20 eV a real band often breaks up into satellites. Levels that DFT puts deeper than 40 eV only keep DFT's energies, and are marked so. A level's make-up is Löwdin's, in the free atoms' orbitals.", "dipole_and_polarisability": "ωB97M-V without its VV10 term, in PySCF, with all electrons in x2c-TZVPPall and diffuse functions. The polarisability is the electronic part alone, from the dipole in small static fields."}, "checks_against_measurements": ["On 1 measured peak cross section of a transition metal's compound, BEB on Hartree–Fock's levels is off by 0.30 Å² (2.0%), but that is too few to judge. BEB on G₀W₀'s levels is off by 9.7%.", "The rates, and the cross sections away from the peak, aren't checked.", "On 23 measured first photoelectron bands of transition metals' compounds (mostly closed shells), G₀W₀ is off by a mean of 0.25 eV (2.6%) and at most 0.7 eV, which passes the limit of 5% that was set beforehand. Their deeper levels aren't checked.", "On 16 measured polarisabilities (of hydrides, halides, three metallocenes and OsO4), ωB97M-V is off by a mean of 0.31 Å³ (3.6%), which passes the limit of 6% that was set beforehand, as do its trends. It had no case like this one, so this counts as unchecked."], "vertical_ionisation_energy_eV": {"ωB97M-V": 11.74, "PBE0-D3(BJ)": 11.44, "r²SCAN-D4": 11.26, "B2GP-PLYP-D3(BJ)": 11.54, "CCSD(T)": 11.53}, "Hartree–Fock_orbitals_[binding_eV,kinetic_eV,electrons]": [[13.2, 24.4, 4], [13.2, 35.2, 2, "moved to the ionisation energy"], [13.4, 24.9, 4], [13.7, 23.3, 2], [14.5, 31.0, 2], [15.0, 26.2, 2], [29.7, 16.2, 4], [53.8, 66.5, 6], [84.2, 37.6, 2]], "BEB_cross_section_Å²": {"12 eV": 0.0217, "15 eV": 0.924, "20 eV": 3.59, "30 eV": 6.91, "50 eV": 9.48, "70 eV": 9.98, "100 eV": 9.66, "200 eV": 7.62, "500 eV": 4.45, "1000 eV": 2.69}, "its_peak": {"eV": 72, "Å²": 9.98}, "BEB_rate_coefficient_for_Maxwellian_electrons_m³_per_s": {"kT = 2 eV": {"value": 1.2e-16, "with_the_methods'_highest_and_lowest_ionisation_energies": [1.2e-16, 1.4e-16]}, "kT = 3 eV": {"value": 1.4e-15, "with_the_methods'_highest_and_lowest_ionisation_energies": [1.4e-15, 1.5e-15]}, "kT = 5 eV": {"value": 1.2e-14, "with_the_methods'_highest_and_lowest_ionisation_energies": [1.2e-14, 1.2e-14]}, "kT = 10 eV": {"value": 6.7e-14, "with_the_methods'_highest_and_lowest_ionisation_energies": [6.7e-14, 6.8e-14]}}, "on_G₀W₀'s_levels": {"G₀W₀_levels_[binding_eV,kinetic_eV,electrons,make-up]": [[11.8, 40.2, 2, "55% H 1s, 34% Ti 3d"], [12.1, 28.3, 2, "58% H 1s"], [12.4, 23.9, 2, "97% Cl 3p"], [12.7, 26.2, 4, "87% Cl 3p"], [12.9, 24.6, 2, "86% Cl 3p"], [13.4, 34.0, 2, "84% Cl 3p"], [13.9, 28.3, 2, "82% Cl 3p"], [24.9, 16.4, 4, "90% Cl 3s"], [46.2, 65.4, 6, "99% Ti 3p", "DFT's"], [71.6, 37.1, 2, "97% Ti 3s", "DFT's"]], "BEB_cross_section_Å²": {"12 eV": 0.0128, "15 eV": 1.48, "20 eV": 4.33, "30 eV": 7.9, "50 eV": 10.6, "70 eV": 11.1, "100 eV": 10.7, "200 eV": 8.37, "500 eV": 4.87, "1000 eV": 2.94}, "its_peak": {"eV": 70, "Å²": 11.1}, "BEB_rate_coefficient_for_Maxwellian_electrons_m³_per_s": {"kT = 2 eV": 1.8e-16, "kT = 3 eV": 1.9e-15, "kT = 5 eV": 1.4e-14, "kT = 10 eV": 7.8e-14}, "agreement": "Its first level, at 11.83 eV, is 1% above ωB97M-V's vertical ionisation energy. Its peak is 11% above that on Hartree–Fock's levels, and its rate at kT = 3 eV is 32% above theirs."}, "in_ωB97M-V": {"dipole_moment_D": 0.28, "mean_polarisability_Å³": 10.2}, "atoms_in_ωB97X-D3(BJ)_Å": "Ti 0.000 0.000 0.000; H -0.160 1.253 -1.090; H -0.940 0.401 1.319; Cl 2.062 -0.027 0.656; Cl -0.874 -1.761 -0.903", "run_times": ["ωB97X-D3(BJ) relaxations of a neutral species, with its vibrations, and its single points in four functionals and with spin–orbit coupling, and its ions at that structure, its Hartree–Fock orbitals and its dipole in small fields, in PySCF (5 atoms): 236 s on 4 vCPUs (AMD EPYC).", "ωB97X-D3(BJ) single points of a neutral and its cation, with the neutral's Hartree–Fock orbitals and G0W0 levels, in PySCF (5 atoms): 47 s on 4 vCPUs (Intel Xeon)."]}